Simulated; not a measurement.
{"formula": "Ag3BiO3", "space_group": "I4_1", "property": "point defect", "of": {"defect": "Yb on Bi's site", "site": ["Bi", "8b", 0.0994, 0.2716, 0.3777]}, "method": {"name": "r²SCAN supercell at one k-point, searched from several starting structures in PBEsol, corrected for its size, and set against HSE06's band edges", "program": "VASP 6.6.1, with our DFT code for the band edges and the permittivity, and pydefect 0.10.1 for the correction", "known_error": "Levels of a 4f shell weren't checked against measurement, but in r²SCAN Eu's lay 1.1 and 2.9 eV nearer the valence band, in two crystals, than an empirical model of spectra puts them; formation energies were 0.5 eV off for Schottky and Frenkel pairs, nearly all in halides, and a like calculation of neutral oxygen vacancies was 0.8 eV off."}, "notes": ["The band edges are HSE06's, by our DFT code, 2.6 eV apart. Aligned by the mean electrostatic potential, HSE06's valence-band top lies 0.59 eV below r²SCAN's, and its conduction-band bottom 0.18 eV above r²SCAN's, whose gap is 1.85 eV with the supercell's settings. These values leave out spin–orbit coupling, which narrows the ground state's gap by 0.08 eV. Unless it is said below, a deep level stays put while those edges move, so its depth changes by that edge's shift.", "Only the nearest neighbours are listed, so longer bonds may be left out.", "The remaining notes are on the crystal's structure and ground state.", "r²SCAN puts Cu's and Ag's filled d levels too high, so such a compound's gap is typically 0.8 to 1.5 eV too narrow, and can close."], "caution": "Some of these results are doubtful; see the notes after them.", "values": {"stable_charges": null, "transition_levels": null, "formation_energy_with_fermi_level_at_valence_band_top_eV": null, "formation_energy_with_fermi_level_in_mid_gap_eV": null}, "structure": {"cell": {"a": 14.276, "c": 8.783}, "sites": [["Ag", "8b", 0.0001, 0.2295, 0], ["Ag", "8b", 0.0263, 0.5886, 0.1168], ["Ag", "8b", 0.054, 0.4095, 0.7849], ["Ag", "8b", 0.0595, 0.9169, 0.2253], ["Ag", "8b", 0.1449, 0.1965, 0.7666], ["Ag", "8b", 0.1492, 0.7158, 0.2464], ["Bi", "8b", 0.0986, 0.7783, 0.6299], ["Bi", "8b", 0.0994, 0.2716, 0.3777], ["O", "8b", 0.0376, 0.9075, 0.6637], ["O", "8b", 0.0354, 0.3994, 0.3377], ["O", "8b", 0.0443, 0.2822, 0.6525], ["O", "8b", 0.0429, 0.7945, 0.3617], ["O", "8b", 0.1254, 0.245, 0.1317], ["O", "8b", 0.1277, 0.7558, 0.8762]], "relaxed_in": "r²SCAN", "starting_structure": "a measured one from the Crystallography Open Database"}, "ground_state": {"method": "r²SCAN", "program": "our DFT code", "energy_above_hull_meV_per_atom": 3, "magnetic_order": "none"}, "notes_on_the_results": {"notes": ["Charges from +1 to −1 were calculated, in a supercell of 112 atoms whose images lie 11.0 Å apart. There, at one mean-value k-point, away from Γ, VASP relaxed ten defect structures with PBEsol, and then, with r²SCAN, the best at each charge that the defect held. A relaxation stops, often at its first step in the second functional, once it is predicted to gain under 4 meV more in the first or 8 meV in the second, and that gain is counted. One that runs out of steps may have up to 50 meV left. The size correction (after Kumagai and Oba) uses a static permittivity of 15.0 to 17.0 by axis. Of two sites it is on the one that is lowest at a charge of −1, by 0.05 eV in PBEsol. Its other charges were started only there, and on another site its levels may differ.", "The defect's levels aren't settled, since at a charge of +1 a run didn't finish or didn't settle.", "The study goes on without counting those runs of the defect, so none of the numbers below is settled. That leaves no calculated state at a charge of +1, though one there may be stable. It may lie far lower, so any formation energy below may be far too high, and any charge beyond those that were calculated is a guess. As the Fermi level rises through the gap, the defect's charge goes from 0 to −1. (0/−1) lies 2.22 eV above the valence-band top and 0.40 eV below the conduction-band bottom. A missing state could only deepen the acceptor level.", "At a charge of −1, it has 5 O at 2.11 to 2.37 Å, where Bi had 5 O at 2.07 to 2.55 Å. At a charge of 0, with one unpaired electron and 96% of the atoms' spin on one Yb, it has 5 O at 2.05 to 2.33 Å, where Bi had 3 O at 2.07 to 2.24 Å, and lies 0.3 Å off the site.", "Formation energy, not settled: 0.93 eV with the Fermi level in mid-gap (0.93 eV at the valence-band top and 0.53 eV at the conduction-band bottom), with chemical potentials, counted from the elements at 0 K, of −7.95 eV for Yb and −2.45 eV for Bi, in equilibrium with solid Bi₂O₃ from the Materials Project, solid Ag₅BiO₄ from the Materials Project, solid Ag₃O from the Materials Project and solid YbAgO₂ from the Materials Project. By these energies the crystal can't form from O₂ at 1000 K and 1 bar (−1.10 eV for O), so, of the growths that its competing phases allow, the one that needs the least of that gas is taken, whether or not it is the best. These energies put the crystal 3 meV per atom above its competing phases of other formulas, which is within the functional's error, so it is taken as level with them, which narrows the chemical potentials' range or fixes them.", "At a charge of −1 the defect can capture a hole from the valence-band top, which frees 2.22 eV. Its luminescence isn't settled, since its levels aren't, so these numbers are only for information. The atoms then move, by 1.6 amu^½ Å in mass-weighted distance, and give 0.36 eV to phonons, so the emission peaks at 1.86 eV. Of that relaxation, 0.11 eV is the correction for the cell's size, mostly for the ions' polarisation beyond it. The motion and its forces are only those within the cell. By the forces that set off that motion, the phonons' mean energy is 36 meV, and so the Huang–Rhys factor is 9.9. That makes the band 0.27 eV wide at half its height in the cold, and 0.34 eV at 300 K. The two states' parabolas cross 2.4 eV up, which is the classical barrier to capture without light. Any error in HSE06's gap passes into these energies.", "At a charge of +1 at least one starting structure didn't settle, or rearranged the whole cell, and is left out. Where Yb has a partly filled d or f shell, its levels are less sure, since r²SCAN misplaces such a shell. Spin–orbit coupling is left out, though it is strong in the f shell of Yb."]}, "run_times": {"this_property": ["Our DFT code, HSE06 single point with band energies (56 atoms, 2×2×2 k-mesh, bands at 2 k-points): 8.8 min on 32 vCPUs (Intel Xeon).", "Our DFT code, r²SCAN single point with band energies (56 atoms, 24 k-points, bands at 4 k-points): 39 s on 16 vCPUs (Intel Xeon).", "Our DFT code, r²SCAN DFPT Γ-point phonons, permittivity and Born charges with their ground state (56 atoms, 3×3×3 k-mesh, further k-points of its own for the field's response): 21 min on 16 vCPUs (Intel Xeon).", "pydefect, finite-size charge corrections, 10 runs: 2 to 3 s each on 4 vCPUs, summing to 26 s.", "Its runs, timed or not, include those on the perfect crystal, and any on an element, but not those behind its hull of competing phases."]}}